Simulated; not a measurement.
{"formula": "Sb17S27", "space_group": "P1", "property": "relaxed structure and formation energy", "method": {"name": "r²SCAN+rVV10", "program": "dft"}, "notes": ["The values with spin–orbit coupling rest on a further run, with no atom moved. All the others leave it out.", "The hull is built from a list of measured and predicted phases of these elements, in the same method. Most of those were relaxed by a learned potential and then loosely by DFT, which in a few left the potential's cell as it was.", "The states at the Fermi level are averaged over about 0.1 eV.", "A label such as Sb1 counts that element's sites, in the structure's order.", "The formation energy is relative to rhombohedral Sb and orthorhombic S₈."], "values": {"formation_energy_eV_per_atom": -0.24, "energy_above_hull_meV_per_atom": 68, "cohesive_energy_eV_per_atom": 3.21, "band_gap_eV": 0.0, "states_at_fermi_level_per_eV_per_atom": 0.16, "unenhanced_sommerfeld_coefficient_mJ_per_K2_per_mol_of_atoms": 0.37, "density_g_per_cm3": 4.37, "volume_Å3_per_atom": 25.33, "magnetic_order": "none", "formation_energy_with_spin_orbit_eV_per_atom": -0.23, "band_gap_with_spin_orbit_eV": 0.0, "states_at_fermi_level_with_spin_orbit_per_eV_per_atom": 0.16, "dimensions_of_bonding": 3, "is_polar": true, "nearest_neighbours_Å": {"Sb–S": 2.34}, "neighbours": {"Sb1 and Sb13": "6 S at 2.47 to 3.31 Å", "Sb2": "6 S (3 at 2.48 to 2.55 and 3 at 3.24 to 3.27 Å) [SbS₃ trigonal pyramid; 1 more S at 3.81 Å]", "Sb3": "5 S (3 at 2.45 to 2.54 and 2 at 3.18 to 3.19 Å) [SbS₃ trigonal pyramid; 1 more S at 3.50 Å]", "Sb4 and Sb9": "6 S (3 at 2.44 to 2.59 and 3 at 3.04 to 3.24 Å)", "Sb5": "5 S (3 at 2.47 to 2.61 and 2 at 2.99 to 3.07 Å) [1 more S at 3.49 Å]", "Sb6, Sb11, Sb12 and Sb17": "5 S at 2.46 to 3.00 Å [more S from 3.47 Å]", "Sb7, Sb10 and Sb15": "6 S at 2.46 to 3.17 Å", "Sb8": "6 S (2 at 2.46 and 4 at 2.77 to 3.13 Å, the nearest two 87° apart)", "Sb14": "6 S at 2.62 to 2.87 Å [SbS₆ octahedron, angles 85 to 95°]", "Sb16": "5 S at 2.34 to 2.67 Å", "S1, S16 and S20": "2 Sb at 2.37 to 2.64 Å (97 to 102° apart)", "S2 and S8": "4 Sb at 2.53 to 3.00 Å", "S3, S4 and S23": "3 Sb (2 at 2.48 to 2.55 and 1 at 2.99 to 3.07 Å, the nearest two 92 to 110° apart)", "S5 and S6": "3 Sb (2 at 2.46 to 2.56 and 1 at 2.91 to 2.93 Å, the nearest two 92 to 93° apart)", "S7, S12, S13, S19 and S27": "3 Sb at 2.46 to 2.92 Å", "S9": "3 Sb (1 at 2.44, 1 at 2.68 and 1 at 3.00 Å)", "S10": "6 Sb at 2.58 to 3.24 Å", "S11 and S18": "5 Sb (2 at 2.56 to 2.65 and 3 at 2.98 to 3.19 Å, the nearest two 92 to 93° apart)", "S14 and S15": "3 Sb at 2.50 to 2.72 Å", "S17": "4 Sb (2 at 2.56 to 2.57, 1 at 2.87 and 1 at 3.27 Å, the nearest two 96° apart)", "S21": "5 Sb at 2.60 to 3.31 Å", "S22": "3 Sb (1 at 2.58, 1 at 2.65 and 1 at 2.66 Å)", "S24": "3 Sb (1 at 2.34, 1 at 2.81 and 1 at 2.86 Å)", "S25": "5 Sb (2 at 2.54 to 2.66 and 3 at 3.12 to 3.28 Å, the nearest two 97° apart)", "S26": "6 Sb at 2.56 to 3.27 Å"}, "shortest_distances_of_other_pairs_Å": {"Sb–Sb": 3.62}, "lowest_mixture_of_other_formulas": [{"formula": "Sb2S3", "space_group": "Pnma", "share_of_atoms": 0.966, "formation_energy_eV_per_atom": -0.319, "structure_is_from": "the Materials Project"}, {"formula": "S", "share_of_atoms": 0.034}], "energy_above_that_mixture_meV_per_atom": 68}, "structure": {"cell": {"a": 8.714, "b": 8.758, "c": 15.142, "alpha": 95.18, "beta": 102.33, "gamma": 96.33}, "sites": [["Sb", "1a", 0, 0, 0], ["Sb", "1a", 0.0079, 0.8256, 0.2786], ["Sb", "1a", 0.0181, 0.427, 0.1548], ["Sb", "1a", -0.0015, 0.566, 0.8655], ["Sb", "1a", 0.1026, 0.2804, 0.457], ["Sb", "1a", 0.2886, 0.5041, 0.6746], ["Sb", "1a", 0.3349, 0.7787, 0.1333], ["Sb", "1a", 0.3477, 0.1985, 0.2673], ["Sb", "1a", 0.331, 0.9331, 0.8606], ["Sb", "1a", 0.3481, 0.353, 0.0025], ["Sb", "1a", 0.4169, 0.6331, 0.4536], ["Sb", "1a", 0.6112, 0.8445, 0.689], ["Sb", "1a", 0.6653, 0.1069, 0.1412], ["Sb", "1a", 0.6703, 0.6763, 0.0021], ["Sb", "1a", 0.6863, 0.2531, 0.8774], ["Sb", "1a", 0.7891, 0.9114, 0.4899], ["Sb", "1a", 0.9566, 0.1824, 0.6911], ["S", "1a", 0.0039, 0.5489, 0.3048], ["S", "1a", 0.0115, 0.3081, 0.9272], ["S", "1a", 0.0347, 0.9091, 0.8431], ["S", "1a", 0.0526, 0.9258, 0.4415], ["S", "1a", 0.1369, 0.5616, 0.5277], ["S", "1a", 0.2299, 0.2186, 0.6091], ["S", "1a", 0.3063, 0.8853, 0.2945], ["S", "1a", 0.3179, 0.4695, 0.1876], ["S", "1a", 0.309, 0.8497, 0.6997], ["S", "1a", 0.3368, 0.0435, 0.0715], ["S", "1a", 0.3576, 0.619, 0.9455], ["S", "1a", 0.3692, 0.2243, 0.8411], ["S", "1a", 0.3892, 0.2961, 0.4291], ["S", "1a", 0.5079, 0.9179, 0.5329], ["S", "1a", 0.5482, 0.5579, 0.6036], ["S", "1a", 0.6369, 0.2082, 0.2934], ["S", "1a", 0.6389, 0.8239, 0.1736], ["S", "1a", 0.6488, 0.4103, 0.0675], ["S", "1a", 0.6642, 0.1723, 0.7146], ["S", "1a", 0.6759, 0.6835, 0.3907], ["S", "1a", 0.695, 0.9538, 0.9384], ["S", "1a", 0.6938, 0.5434, 0.8413], ["S", "1a", 0.8123, 0.197, 0.5274], ["S", "1a", 0.9023, 0.8563, 0.6363], ["S", "1a", 0.979, 0.1568, 0.2011], ["S", "1a", 0.9928, 0.7371, 0.0618], ["S", "1a", 0.975, 0.4852, 0.7017]], "relaxed_in": "r²SCAN+rVV10", "before_relaxation": {"source": "a calculated one from the Alexandria database", "space_group": "P1", "cell": {"a": 8.89, "b": 8.894, "c": 15.551, "alpha": 96.15, "beta": 100.15, "gamma": 97.21}, "sites": [["Sb", "1a", 0, 0, 0], ["Sb", "1a", 0.0001, 0.8248, 0.2819], ["Sb", "1a", 0.0035, 0.4328, 0.1508], ["Sb", "1a", 0.0074, 0.5619, 0.8735], ["Sb", "1a", 0.1147, 0.278, 0.4647], ["Sb", "1a", 0.2972, 0.5011, 0.6774], ["Sb", "1a", 0.3225, 0.7794, 0.1238], ["Sb", "1a", 0.3338, 0.1936, 0.2644], ["Sb", "1a", 0.3413, 0.9308, 0.8673], ["Sb", "1a", 0.3429, 0.3541, 0.0068], ["Sb", "1a", 0.4304, 0.6347, 0.4645], ["Sb", "1a", 0.6206, 0.8398, 0.6945], ["Sb", "1a", 0.6522, 0.1088, 0.1342], ["Sb", "1a", 0.6704, 0.6772, 0.0056], ["Sb", "1a", 0.6898, 0.2495, 0.884], ["Sb", "1a", 0.8043, 0.9106, 0.4996], ["Sb", "1a", 0.9688, 0.1755, 0.6958], ["S", "1a", 0.0155, 0.554, 0.3049], ["S", "1a", 0.0172, 0.3066, 0.9369], ["S", "1a", 0.048, 0.9003, 0.8472], ["S", "1a", 0.0589, 0.9272, 0.4424], ["S", "1a", 0.1538, 0.5605, 0.5364], ["S", "1a", 0.2364, 0.215, 0.6097], ["S", "1a", 0.2912, 0.8947, 0.2867], ["S", "1a", 0.2987, 0.4752, 0.1716], ["S", "1a", 0.3249, 0.8393, 0.7089], ["S", "1a", 0.3286, 0.0511, 0.0688], ["S", "1a", 0.3607, 0.6218, 0.951], ["S", "1a", 0.3846, 0.2167, 0.8448], ["S", "1a", 0.3881, 0.2936, 0.4251], ["S", "1a", 0.5256, 0.9153, 0.5453], ["S", "1a", 0.5571, 0.5533, 0.6045], ["S", "1a", 0.6165, 0.209, 0.2837], ["S", "1a", 0.6234, 0.8265, 0.1659], ["S", "1a", 0.642, 0.4091, 0.0662], ["S", "1a", 0.6814, 0.1624, 0.7243], ["S", "1a", 0.6826, 0.7003, 0.3926], ["S", "1a", 0.6995, 0.9502, 0.9411], ["S", "1a", 0.7074, 0.5336, 0.8478], ["S", "1a", 0.8269, 0.1931, 0.5394], ["S", "1a", 0.9127, 0.853, 0.6402], ["S", "1a", 0.9595, 0.1619, 0.1905], ["S", "1a", 0.9869, 0.7399, 0.0631], ["S", "1a", 0.9942, 0.479, 0.7123]]}}, "notes_on_the_results": {"notes": ["DFT reaches this structure both by itself and after a learned potential has taken the relaxation's first steps. No distortion of lower symmetry was looked for, except any that an order of spins or orbitals brings, so the crystal may be unstable against one.", "Through its 5 to 6 S, each Sb shares edges with 4 to 9 Sb, and corners with 1 to 7 Sb (Sb–S–Sb 92 to 178°).", "No other structure of this formula was found to lie lower.", "No moments survive from a start with parallel spins.", "Its Fermi level lies about 0.2 eV below a gap of about 0.4 eV, with 1 hole between them for every 44 atoms."], "on_the_method": {"known_error": "On compounds with a large volume per atom in our tests, it missed measured formation enthalpies by 0.06 eV per atom and volumes by 1.7% on average. Its competing phases and elements may have used any of our builds. Put on one zero, their energies agreed within 0.13 meV per atom in nine of ten, but about one magnetic run in fifty ended in another state."}}, "run_times": {"relaxation_and_ground_state": ["The learned potential PET-MAD, first guess at the structure, which DFT may not use (44 atoms): 28 s on 4 vCPUs (AMD EPYC).", "r²SCAN+rVV10 single point, 6 runs (44 atoms): from 35 s (36 k-points, light settings) to 3.0 min (90 k-points, spin-polarised) on 16 vCPUs (AMD EPYC), summing to 7.9 min.", "r²SCAN+rVV10 relaxation, 2 runs (44 atoms): 66 s (18 k-points, 8 steps) and 5.1 min (40 k-points, 15 steps) on 16 vCPUs (AMD EPYC).", "r²SCAN+rVV10 single point with band energies (44 atoms, 48 k-points, bands at 138 k-points): 3.0 min on 16 vCPUs (AMD EPYC).", "r²SCAN+rVV10 single point with density of states (44 atoms, 24 k-points, 192-point k-mesh for the density of states): 1.7 min on 16 vCPUs (AMD EPYC).", "r²SCAN+rVV10+SOC single point with density of states (44 atoms, 24 k-points, 192-point k-mesh for the density of states): 7.3 min on 16 vCPUs (AMD EPYC).", "Together these used 7.0 vCPU-hours."]}}